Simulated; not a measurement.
{"formula": "Pd3P2S8", "space_group": "P-3m1", "property": "the gap in a hybrid made for molecules, with unscreened exchange at long range", "method": {"name": "a long-range corrected hybrid, starting from the crystal as relaxed in r²SCAN+rVV10", "program": "dft", "settings": {"hybrid": "CAM-B3LYP"}, "run_in": "CAM-B3LYP", "as_run": ["The DFT code calculated the crystal as relaxed in r²SCAN+rVV10, with no atom moved, in CAM-B3LYP, which has 19% exact exchange at short range and 65% at long range, with parameters fitted to molecules."], "in_general": "CAM-B3LYP (Yanai et al., 2004) and LC-ωPBE (Vydrov and Scuseria, 2006) lack a crystal's screening. Spin–orbit coupling and zero-point motion are left out. Allowing for those, in our tests CAM-B3LYP's gaps were 1 to 3 eV too wide in semiconductors and main-group oxides, and LC-ωPBE's 4 to 5, reaching 5 and 7 with partly filled d shells. CAM-B3LYP was within about 1 eV in alkali halides and alkaline-earth fluorides. The DFT code gives the levels and the moments. Our own scripts find the band edges, taking levels between the k-mesh's points from a like hybrid of shorter range."}, "notes": ["The DFT code calculated the crystal as relaxed in r²SCAN+rVV10, with no atom moved, in CAM-B3LYP, which has 19% exact exchange at short range and 65% at long range, with parameters fitted to molecules."], "values": {"band_gap_by_CAM-B3LYP_in_eV": 5.46}, "structure": {"cell": {"a": 6.882, "c": 7.242}, "sites": [["Pd", "3e", 0.5, 0, 0], ["P", "2d", "1/3", "2/3", 0.3333], ["S", "2d", "1/3", "2/3", 0.5972], ["S", "6i", 0.1794, 0.8206, 0.1872]], "relaxed_in": "r²SCAN+rVV10", "starting_structure": "a measured one from the Crystallography Open Database"}, "notes_on_the_results": {"notes": ["Band gap (CAM-B3LYP): 5.46 eV, indirect, from A to K. The least direct gap is 5.68 eV, at K. r²SCAN+rVV10's own gap is 1.69 eV, and its least direct gap is 1.83 eV."]}, "run_times": {"this_calculation": ["CAM-B3LYP single point (13 atoms, 48 k-points): 1.8 min on 16 vCPUs (Intel Xeon).", "The DFT code, double-range-separated hybrid single point with band energies (13 atoms, 48 k-points, bands at 1 k-point): 1.9 min on 16 vCPUs (Intel Xeon).", "Together these used 60 vCPU-minutes."]}}